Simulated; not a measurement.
{"formula": "Rb3NpSe4", "space_group": "P2/c", "property": "Mössbauer parameters", "of": {"nucleus": "237Np"}, "method": {"name": "r²SCAN+rVV10", "program": "dft", "known_error": "In our tests its isomer shifts missed 6 measured ones by 6 mm/s on average, of a range of 92."}, "notes": ["The parameters are for atoms at rest. They are calculated with harder PAW data than usual. Velocities are for the γ ray of 59.54 keV. The coupling is eQVzz, for the ground level's tabulated quadrupole moment Q of +3886 mb (Stone, IAEA, INDC(NDS)-0833, 2021).", "The isomer shift is against NpAl₂, from the density at the nucleus by a straight line that is fitted to the measured shifts of 6 sites. So few sites, of which only one is in a metal, make the known error itself unsure. The one of Np(VI) was missed by 16 mm/s when it was left out of the fit. We haven't compared this nucleus's calculated couplings with measured ones.", "Spin–orbit coupling is left out, which can move the gradients at and beside Np. In our tests it moved some heavy elements' by next to nothing, and Bi's in Bi₂Se₃ by over half.", "The gradients are those of the magnetic state, whose order, uneven filling of the orbitals or slight distortion can give a site a gradient or an asymmetry that the structure's symmetry forbids.", "The remaining notes are on the crystal's structure and ground state.", "A partly filled 5f shell has several states in r²SCAN, and a calculation can end in one that is up to 0.1 eV per atom above the lowest, with another gap and another ranking of the magnetic orders.", "The ground state's moments on neptunium are the spins alone, without the orbital moments that spin–orbit coupling brings. The real moments on neptunium, and their order, may be quite different, or they may vanish.", "r²SCAN puts the filled 5f levels of neptunium too high and the empty ones too low, so the real gap may be much wider than r²SCAN's.", "r²SCAN+rVV10 can choose the wrong magnetic order, or give one to a crystal that really has none."], "values": {"sites": {"Np": {"isomer_shift_mm_per_s": -13, "quadrupole_coupling_mm_per_s": null}}}, "structure": {"cell": {"a": 8.353, "b": 9.355, "c": 7.5, "beta": 109.37}, "sites": [["Rb", "2e", 0, 0.1079, 0.25], ["Rb", "2e", 0, 0.6098, 0.25], ["Rb", "2f", 0.5, 0.3895, 0.25], ["Np", "2f", 0.5, 0.8843, 0.25], ["Se", "4g", 0.283, 0.3168, 0.5479], ["Se", "4g", 0.3144, 0.1007, 1.0012]], "relaxed_in": "r²SCAN+rVV10", "starting_structure": "a calculated one from the Alexandria database"}, "ground_state": {"method": "r²SCAN+rVV10", "program": "dft", "energy_above_hull_meV_per_atom": 57, "magnetic_order": "antiferromagnetic"}, "notes_on_the_results": {"notes": ["At Np the calculation gives a quadrupole coupling eQVzz of −5.10 mm/s, from Vzz = −2.61 along a and η = 0.10, with Vzz in 10²¹ V/m².", "No quadrupole coupling is given as a value, since the f shell may be partly filled, and this calculation can't be relied on for which of its orbitals are filled.", "No hyperfine field is given, since at Np it usually comes mostly from the 5f electrons' orbital moment, which needs spin–orbit coupling."]}, "run_times": {"this_property": ["r²SCAN+rVV10 single point with electric field gradients (32 atoms, 36 k-points, spin-polarised, 800 eV cutoff): 4.8 min on 32 vCPUs (Intel Xeon)."]}}